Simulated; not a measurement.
{"formula": "RbTcF8", "space_group": "P4/nmm", "property": "refractive index and optical absorption", "method": {"name": "r²SCAN by independent particles, moved to HSE06's gap, without excitons, local fields, phonons or spin–orbit coupling", "program": "dft", "known_error": "In our tests on 54 crystals with direct gaps over 1.2 eV, it missed the refractive index measured below the gap by 3% on average, while Abbe numbers were about a quarter too high, and absorption near the edge was often only half the measured."}, "notes": ["The onsets share the error of HSE06's gap. We have no test on such crystals, and in our tests on other compounds of early transition metals HSE06 was usually wider than the measured gap, mostly an edge of absorption, by 0.4 to 1.0 eV.", "The remaining notes are on the crystal's structure and ground state.", "The gap of a halide in r²SCAN is typically 25 to 35% too narrow, by our tests."], "caution": "Some of these results are doubtful; see the notes after them.", "values": {"refractive_index_at_long_wavelengths": 1.79, "electronic_permittivity": 3.22, "refractive_index_at_589_nm": 1.86, "refractive_index_at_589_nm_by_polarisation": {"across c": 1.88, "along c": 1.84}, "birefringence_at_long_wavelengths": 0.046, "birefringence_at_589_nm": 0.037, "abbe_number": null, "onset_of_direct_absorption_at_1_per_μm_eV": 2.99, "onset_above_band_gap_eV": 0.4, "onset_of_direct_absorption_at_10_per_μm_eV": 3.61, "direct_absorption_at_589_nm_per_μm": 0, "efficiency_of_an_ideal_solar_cell_0.5_μm_thick_by_direct_absorption_percent": 4.7}, "structure": {"origin_choice": 2, "cell": {"a": 7.518, "c": 4.995}, "sites": [["Rb", "2a", 0.75, 0.25, 0], ["Tc", "2c", 0.25, 0.25, 0.3874], ["F", "8i", 0.25, 0.0372, 0.5879], ["F", "8j", 0.1003, 0.1003, 0.1782]], "relaxed_in": "r²SCAN", "starting_structure": "a guess, made by putting other elements into another crystal's structure, and relaxing or resizing it with learned potentials"}, "ground_state": {"method": "r²SCAN", "program": "dft", "energy_above_hull_meV_per_atom": 0, "magnetic_order": "none"}, "notes_on_the_results": {"notes": ["Every transition is moved up by 1.37 eV, which makes the least direct gap 2.62 eV, as in HSE06. The band gap in HSE06 is 2.58 eV, and without phonons nothing is absorbed between the two.", "The transition across r²SCAN's least direct gap, at Γ, is forbidden or nearly so: its Kane energy 2|p|²/m is under 0.01 eV. No transition at that point up to 3.0 eV higher has a mean Kane energy of 1 eV.", "Direct absorption that is under 1 per μm, but can still matter in a thick piece, begins at the least direct gap of 2.62 eV.", "Some polarisation reaches 1 per μm at 2.97 eV, and at 3.32 eV all of them do, a spread of 0.34 eV. By axis, it is first reached at 2.97 eV across c and 3.32 eV along c.", "Up to 10 eV, the mean ε₂, smoothed by 0.1 eV, has 6 peaks, of which the lowest in energy and the most prominent are 2.1 at 3.7 eV, 5.1 at 4.8 eV, 5.6 at 8.2 eV and 5.7 at 8.9 eV.", "The mean index rises by 0.0694 from 656 to 486 nm, for an Abbe number of 12.5, which doesn't count, since the crystal absorbs at or near those wavelengths.", "Sunlight (AM1.5G) offers 5.2 mA/cm² above the band gap of 2.58 eV, of which a film 500 nm thick on a mirror, with no reflection at its front, absorbs 2.3. With only the radiative loss of a perfect absorber with that gap, a film's efficiency would be 4.7%. That is as uncertain as the absorption near the edge.", "The shift exceeds the gap that it corrects, so the strength of the absorption near the edge is uncertain."]}, "run_times": {"this_property": ["HSE06 single point with band energies (20 atoms, 54 k-points, bands at 4 k-points): 47 s on 16 vCPUs (Intel Xeon).", "r²SCAN single point with independent-particle optics (20 atoms, 54 k-points, 151 bands, k·p interpolation between the k-points): 57 s on 4 vCPUs (Intel Xeon).", "r²SCAN single point with independent-particle optics (20 atoms, 54 k-points, 1 k-point for the optics, 36 empty bands): 27 s on 4 vCPUs (Intel Xeon).", "Together these used 18 vCPU-minutes."]}}